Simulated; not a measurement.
{"formula": "ZnGa2Cl6", "space_group": "C2/c", "property": "spin–orbit splittings at the band edges", "method": {"name": "r²SCAN with spin–orbit coupling", "program": "dft", "known_error": "In our tests on 11 semiconductors with no atom heavier than tellurium, r²SCAN's split-off energies were typically 5% under the measured ones (in Carrier and Wei, arXiv:cond-mat/0403409), while its gaps are usually too narrow, and its spin splittings have had only one test against measurement (Sakano et al., arXiv:1205.3005)."}, "notes": ["The bands, and so the gap, were made self-consistent with spin–orbit coupling, with no atom moved.", "The crystal has an inversion, which with time reversal keeps every level twofold, so no band's spins are split.", "Coordinates of k are in the reciprocal axes of the conventional cell.", "The remaining notes are on the crystal's structure and ground state.", "The gap of a halide in r²SCAN+rVV10 is typically 25 to 35% too narrow, by our tests."], "caution": "The crystal's structure or ground state is in some doubt; see the notes after the results.", "values": {"r²SCAN_gap_without_the_coupling_eV": 3.93, "r²SCAN_gap_with_the_coupling_eV": 3.93, "valence_top_at": "zone-boundary point k = (1, 0, 0)", "conduction_bottom_at": "zone-boundary point k = (1, 0, 0)", "valence_spin_splitting_meV": 0, "valence_spin_splitting_coefficient_α_eV_Å": 0, "conduction_spin_splitting_meV": 0, "conduction_spin_splitting_coefficient_α_eV_Å": 0}, "structure": {"cell": {"a": 13.966, "b": 11.16, "c": 6.182, "beta": 103.27}, "sites": [["Zn", "4e", 0, 0.0096, 0.25], ["Ga", "8f", 0.0876, 0.4169, 0.2662], ["Cl", "8f", 0.0944, 0.0984, 0.5603], ["Cl", "8f", 0.1674, 0.4247, 0.6368], ["Cl", "8f", 0.1441, 0.2657, 0.1201]], "relaxed_in": "r²SCAN+rVV10", "starting_structure": "a calculated one from the Alexandria database"}, "ground_state": {"method": "r²SCAN+rVV10", "program": "dft", "energy_above_hull_meV_per_atom": 36, "magnetic_order": "none"}, "notes_on_the_results": {"notes": ["Without the coupling, neither edge is a threefold level that lies clear of the other bands, so no split-off energy is given.", "The remaining notes are on the crystal's structure and ground state.", "The crystal's relaxation moved far from the starting structure."]}, "run_times": {"this_property": ["r²SCAN single point (18 atoms, 24 k-points): 20 s on 4 vCPUs (Intel Xeon).", "r²SCAN single point (18 atoms, 90 k-points): 19 s on 16 vCPUs (Intel Xeon).", "r²SCAN single point with band energies, 2 runs (18 atoms, 24 k-points): 9 s (bands at 25 k-points) and 20 s (bands at 77 k-points) on 16 vCPUs (Intel Xeon).", "r²SCAN single point with band energies (18 atoms, 24 k-points, bands at 9 k-points): 27 s on 4 vCPUs (Intel Xeon).", "r²SCAN+SOC single point with band energies (18 atoms, 24 k-points, with a search for the band edges over many further k-points): 26 s on 16 vCPUs (Intel Xeon).", "Together these used 23 vCPU-minutes."]}}